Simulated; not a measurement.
{"formula": "LaNiAl4Ge2", "space_group": "R-3m", "property": "relaxed structure and formation energy", "method": {"name": "r²SCAN", "program": "dft", "known_error": "On alloys and other crystals with few anions or none in our tests, it missed measured formation enthalpies by 0.05 eV per atom and volumes by 1.5% on average. Its competing phases and elements may have used one too. Put on one zero, their energies agreed within 0.13 meV per atom in nine of ten, but about one magnetic run in fifty ended in another state."}, "notes": ["A learned potential took the relaxation's first steps, and DFT finished it. No distortion of lower symmetry was looked for, except any that an order of spins or orbitals brings, so the crystal may be unstable against one.", "The hull is built from a list of measured and predicted phases of these elements, in the same method. Most of those were relaxed by a learned potential and then loosely by DFT, which in a few left the potential's cell as it was.", "In our tests the cohesive energies of 22 transition metals missed by 0.4 eV per atom on average, and a compound carries its elements' errors in proportion.", "The states at the Fermi level are averaged over about 0.1 eV.", "A label such as Al1 counts that element's sites, in the structure's order.", "The formation energy is relative to double hcp La, ferromagnetic fcc Ni, fcc Al and diamond Ge.", "Our list of phases has no other structure of this formula, so none was compared."], "structure": {"cell": {"a": 4.123, "c": 31.772}, "sites": [["La", "3a", 0, 0, 0], ["Ni", "3b", 0, 0, 0.5], ["Al", "6c", 0, 0, 0.1879], ["Al", "6c", 0, 0, 0.425], ["Ge", "6c", 0, 0, 0.2724]], "relaxed_in": "r²SCAN", "before_relaxation": {"source": "a guess, made by putting other elements into another crystal's structure, and relaxing or resizing it with learned potentials", "space_group": "R-3m", "cell": {"a": 4.121, "c": 31.613}, "sites": [["La", "3a", 0, 0, 0], ["Ni", "3b", 0, 0, 0.5], ["Al", "6c", 0, 0, 0.1876], ["Al", "6c", 0, 0, 0.4248], ["Ge", "6c", 0, 0, 0.2724]]}}, "values": {"formation_energy_eV_per_atom": -0.57, "energy_above_hull_meV_per_atom": 0, "cohesive_energy_eV_per_atom": 4.41, "band_gap_eV": 0.0, "states_at_fermi_level_per_eV_per_atom": 0.18, "unenhanced_sommerfeld_coefficient_mJ_per_K2_per_mol_of_atoms": 0.41, "density_g_per_cm3": 4.8, "volume_Å3_per_atom": 19.49, "magnetic_order": "none", "dimensions_of_bonding": 3, "is_polar": false, "nearest_neighbours_Å": {"Ni–Al": 2.38, "Al–Ge": 2.57, "La–Ge": 3.07}, "neighbours": {"La": "6 Ge at 3.07 Å [octahedron, angles 84 to 96°]", "Ni": "8 Al (2 at 2.38 and 6 at 2.47 Å) [cube]", "Al1": "3 Ni at 2.47 Å, 1 Ge at 2.68 Å and 6 Al (3 at 2.74 and 3 at 2.93 Å)", "Al2": "1 Ni at 2.38 Å, 3 Ge at 2.57 Å and 3 Al at 2.93 Å", "Ge": "4 Al (3 at 2.57 and 1 at 2.68 Å) and 3 La at 3.07 Å"}, "shortest_distances_of_other_pairs_Å": {"La–Al": 3.76}, "lowest_mixture_of_other_formulas": [{"formula": "LaAl2Ge2", "space_group": "P-3m1", "share_of_atoms": 0.625, "formation_energy_eV_per_atom": -0.549, "structure_is_from": "the Materials Project"}, {"formula": "Ni2Al3", "space_group": "P-3m1", "share_of_atoms": 0.208, "formation_energy_eV_per_atom": -0.64, "structure_is_from": "the Materials Project"}, {"formula": "NiAl3", "space_group": "Pnma", "share_of_atoms": 0.167, "formation_energy_eV_per_atom": -0.412, "structure_is_from": "the Materials Project"}], "energy_above_that_mixture_meV_per_atom": -25}, "notes_on_the_results": {"notes": ["The relaxed crystal is itself among the listed phases, one built by analogy with a form of YNiAl₄Ge₂.", "No moments survive from a start with parallel spins."]}, "run_times": {"relaxation_and_ground_state": ["The learned potential PET-OMat, first guess at the structure, which DFT may not use (8 atoms): 10 s on 4 vCPUs (AMD EPYC).", "r²SCAN single point, 4 runs (8 atoms): from 10 s (338 k-points, light settings) to 15 s (722 k-points) on 4 vCPUs (AMD EPYC), summing to 49 s.", "r²SCAN relaxation (8 atoms, 338 k-points, 4 steps): 10 s on 16 vCPUs (AMD EPYC).", "r²SCAN single point with band energies (8 atoms, 392 k-points, bands at 180 k-points): 14 s on 16 vCPUs (AMD EPYC).", "Together these used 10 vCPU-minutes."]}}